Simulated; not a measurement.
{"formula": "Na2HfSi2O7", "space_group": "P-1", "property": "band gap under pressure", "method": {"name": "r²SCAN, from cells of slightly less and more volume with the shape and atoms relaxed, at 0 K", "program": "dft", "known_error": "In our tests of r²SCAN on nine mostly stiff crystals without moments, the gap's dE/d ln V was on average 1.0 eV from the measured one and its dE/dP 7 meV per GPa, though a soft crystal's error per GPa can be many times that."}, "notes": ["The slopes leave out spin–orbit coupling, which can change them.", "The remaining notes are on the crystal's structure and ground state.", "The gap in r²SCAN is typically 20 to 30% too narrow, by our tests."], "caution": "Some of these results are doubtful; see the notes after them.", "values": {"gap_slope_with_pressure_meV_per_GPa": null, "gap_slope_with_log_volume_eV": null, "least_direct_gap_slope_with_log_volume_eV": null, "hydrostatic_bulk_modulus_GPa": null}, "structure": {"cell": {"a": 5.43, "b": 6.558, "c": 8.839, "alpha": 70.98, "beta": 87.72, "gamma": 86.04}, "sites": [["Na", "2i", 0.2399, 0.3875, 0.1057], ["Na", "2i", 0.2604, 0.1539, 0.5072], ["Hf", "2i", 0.2783, 0.7925, 0.2725], ["Si", "2i", 0.1867, 0.5606, 0.6643], ["Si", "2i", 0.2737, 0.8516, 0.8549], ["O", "2i", 0.0363, 0.0092, 0.7863], ["O", "2i", 0.0978, 0.5062, 0.326], ["O", "2i", 0.2196, 0.6139, 0.8348], ["O", "2i", 0.2167, 0.7804, 0.5138], ["O", "2i", 0.3218, 0.7849, 0.0438], ["O", "2i", 0.3879, 0.3713, 0.6627], ["O", "2i", 0.4738, 0.0701, 0.2463]], "relaxed_in": "r²SCAN", "starting_structure": "a calculated one from the Materials Cloud three-dimensional crystals database, as copied in the data set Massive Atomic Diversity"}, "ground_state": {"method": "r²SCAN", "program": "dft", "energy_above_hull_meV_per_atom": 0, "band_gap_eV": 5.4, "band_gap_with_spin_orbit_eV": 5.4, "magnetic_order": "none"}, "notes_on_the_results": {"notes": ["Under pressure the cell's shape doesn't follow smoothly, so the numbers that follow may be far off, and don't count as results. With 2% less and more volume (steps of 0.02 in ln V), and the shape and atoms relaxed, the pressure changes by +1.07 and −1.26 GPa, which is a bulk modulus of 58.4 GPa. Each 1% of volume changes a by 0.37%, b by 0.22% and c by 0.53%, and the angles too. The r²SCAN gap changes by +133 meV when squeezed and by −112 meV when stretched. Those make no single slope. The squeezed side alone gives a dE/d ln V of −6.65 eV and the stretched side −5.61, and neither counts as a result. The least direct gap changes by +133 meV when squeezed and by −112 meV when stretched. Those make no single slope. The squeezed side alone gives a dE/d ln V of −6.65 eV and the stretched side −5.61, and neither counts as a result."]}, "run_times": {"this_property": ["r²SCAN relaxation in a fixed cell, 11 runs (24 atoms, 144 k-points): from 26 s (5 steps) to 93 s (6 steps) on 16 vCPUs, summing to 8.7 min.", "r²SCAN single point with band energies, 3 runs (24 atoms, 45 k-points, bands at 82 k-points): 12 to 15 s each on 16 vCPUs (AMD EPYC), summing to 41 s.", "Together these used 2.5 vCPU-hours."]}}